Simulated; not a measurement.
{"fragment": "Cl2", "formula": "Cl2", "face": "Al₃Sc(111)", "about": "Part of a network of reactions for the thermal atomic layer deposition of Al3Sc on itself. The slab was cut from the crystal at rev-vdW-DF2's lattice (a = 4.094 Å), and is 7.3 Å thick, with its lowest 50% of atoms held and Al and Sc outermost. In rev-vdW-DF2 it had the lowest surface energy of 9 endings of 5 low-index faces that aren't polar, each in its smallest cell, at chemical potentials midway between those of the film's equilibria with its two neighbouring solids. In rev-vdW-DF2's tests of this slab with Cl, CO and an adatom, a finer k-mesh than the energies' moved an energy of adsorption by up to 0.03 eV (2.3%), a wider cell (where the site was the same) by 0.04 eV (2.8%), and more held layers by 0.11 eV (7.6%), where the percentages are of those energies' mean size.", "method": "Plane-wave PAW DFT. rev-vdW-DF2 made the structures and vibrations, from starts that learned potentials proposed, and r²SCAN+rVV10, optB88-vdW and RPBE are single points on those structures. optB88-vdW is close kin to rev-vdW-DF2, so their agreement shows little, and RPBE has no dispersion, so it binds large fragments too weakly. A star marks what is adsorbed. Each fragment is alone in its cell on a clean face, where a film that grows is crowded and rough. Energies are electronic, with no zero-point energy unless they say so. The slab is Al48Sc16, with its lowest 32 atoms held, in a cell of 1.16 nm² by 25 Å, with a dipole correction. Its k-mesh is 2×2 shifted for structures and 3×3 shifted for energies, which are extrapolated from a Gaussian smearing of 0.2 eV. Each energy had a search for lower electronic states. rev-vdW-DF2's also tested for a magnet, and the other methods have spin only where it found one. Free molecules and solids were relaxed in rev-vdW-DF2 too, in cells and meshes of their own, and each method has one cutoff for them and the slab. Atoms count as bonded within 1.22 times the sum of their covalent radii plus 0.1 Å, and hollows of different stacking aren't told apart. Wavenumbers are with the slab held still, so by the reduced mass the stretch of a bond to one of its atoms is too low, by up to about half where that atom is much the lighter.", "search": "The learned potential PET-MAD relaxed 40 starts, which were made by docking it at random sites. Another learned potential relaxed 48 more starts. DFT relaxed 3 of the proposed structures.", "known_errors": ["Against 9 binding energies of H, O and small molecules on Ru, Rh and Ir, derived from measurements, the mean absolute error was 0.33 eV (29% of the mean size) in rev-vdW-DF2, 0.49 (43%) in r²SCAN+rVV10, 0.33 (29%) in optB88-vdW and 0.29 (25%) in RPBE. In rev-vdW-DF2, all of them were too strong. RPBE's error is mostly that of NH₃ and two alkanes, which it binds too weakly or not at all. In rev-vdW-DF2, 7 differences between them of over 0.2 eV (0.61 on average) were 25% off, and 100% had the right sign. So rev-vdW-DF2 missed our pass mark (0.2 eV and 25%, with differences under 50% off and 85% right in sign). Trends between faces are barely tested. No measured case had a halogen, a precursor or a large ligand, or was on Mo or a compound.", "A random 75 early fragments were searched again, about three times as hard and from another seed. In rev-vdW-DF2 that found a state over 0.1 eV lower (3% of a mean formation energy) in 6 of them, by at most 0.8 eV. The larger ones among them had had about 50 to 65 starts on PET-MAD, where later ones have 112."], "first_starts_that_became_something_else_on_PET-MAD": {"2 Cl*": 40}, "outcome": "No minimum was found in which it stays whole. In rev-vdW-DF2 the lowest of its starts relaxed to 2 Cl*.", "run_times": ["a search for a fragment's poses with the learned potential PET-MAD (66 atoms): 155 s on 16 vCPUs (AMD EPYC).", "relaxations with a learned potential, and not DFT (66 atoms): 9 s on one shared H100.", "rev-vdW-DF2 relaxation of a slab, 4 runs (64 to 66 atoms): 17 to 161 s each on 16 vCPUs (AMD EPYC).", "rev-vdW-DF2 single point on a slab, with a search for lower electronic states, 2 runs (64 atoms): 14 to 118 s each on 16 vCPUs (AMD EPYC).", "r²SCAN+rVV10 single point on a slab, with a search for lower electronic states (64 atoms): 59 s on 16 vCPUs (AMD EPYC).", "optB88-vdW single point on a slab, with a search for lower electronic states (64 atoms): 23 s on 16 vCPUs (AMD EPYC).", "RPBE single point on a slab, with a search for lower electronic states (64 atoms): 12 s on 16 vCPUs (AMD EPYC)."]}